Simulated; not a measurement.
{"step": "Ti(N(CH3)2)Cp(NH)* → Ti(N(CH3)2)(Cp)* + NH*", "abbreviations": {"Cp": "cyclopentadienyl, C5H5"}, "face": "TiN(100)", "about": "Part of a network of reactions for the thermal atomic layer deposition of TiN on itself. The slab was cut from the crystal at rev-vdW-DF2's lattice (a = 4.230 Å), and is 6.4 Å thick, with its lowest 50% of atoms held and N and Ti outermost. In rev-vdW-DF2 it had the lowest surface energy of 6 endings with the film's own formula, of 6 low-index faces that aren't polar, each in its smallest cell. In rev-vdW-DF2's tests of this slab with Cl, CO and an adatom, a finer k-mesh than the energies' moved an energy of adsorption by up to 0.03 eV (1.4%), a wider cell (where the site was the same) by 0.010 eV (0.5%), and more held layers by 0.12 eV (6.2%), where the percentages are of those energies' mean size. Its low work function can bring the program's warning of density in the vacuum, but 7.5 Å more vacuum moved the energies of NH₃, NH₂ and Br by under 0.001 eV (0.1% of their binding). Vibrations are taken on a rigid slab, so by the reduced mass the stretch of a bond to one of its N, other than H's, can be a quarter or more too low.", "method": "Plane-wave PAW DFT in our DFT code. rev-vdW-DF2 made the structures and vibrations, from starts that learned potentials proposed, and r²SCAN+rVV10, optB88-vdW and RPBE are single points on those structures. optB88-vdW is close kin to rev-vdW-DF2, so their agreement shows little, and RPBE has no dispersion, so it binds large fragments too weakly. A star marks what is adsorbed. Each fragment is alone in its cell on a clean face, where a film that grows is crowded and rough. Energies are electronic, with no zero-point energy unless they say so. The slab is Ti60N60, with its lowest 60 atoms held, in a cell of 1.34 nm² by 25 Å, with a dipole correction. Its k-mesh is 2×2 shifted for structures and 2×2 shifted for energies, which are extrapolated from a Gaussian smearing of 0.2 eV. Each energy had a search for lower electronic states. rev-vdW-DF2's also tested for a magnet, and the other methods have spin only where it found one. Wavenumbers are with the slab held still, so by the reduced mass the stretch of a bond to one of its atoms is too low, by up to about half where that atom is much the lighter. Reactants and products are each at their lowest found, and apart, from runs that aren't among those timed here. Atoms count as bonded within 1.22 times the sum of their covalent radii plus 0.1 Å, and hollows of different stacking aren't told apart.", "search": "The learned potential PET-MAD began 18 scans and 40 guesses with the bonds half made, and refined the lowest, which it also tried at 24 other places. Another learned potential climbed from 32 copies of the lowest tops. DFT tried 3 of the lowest paths, and a lower one may exist. Moves between sites and conformers are taken to be faster than the step. One calculator jumped between all these structures, which is the likely cause of any warning on its trajectory's energy.", "known_errors": ["Against 15 barriers of small molecules on Ru, Rh, Ir and NiAl, derived from measurements (three are those of functionals that match molecular beams, one of them RPBE), the mean absolute error was 0.41 eV (46% of the mean size) in rev-vdW-DF2, 0.50 (55%) in r²SCAN+rVV10, 0.35 (39%) in optB88-vdW and 0.16 (18%) in RPBE. On average rev-vdW-DF2 put the 7 from the gas 0.56 eV (77%) too low, the 5 splittings on the surface 0.29 eV (31%) too low and the 3 recombinations 0.28 eV (22%) too high. In rev-vdW-DF2, 29 differences between them of over 0.2 eV (0.87 on average) were 58% off, and 86% had the right sign. So rev-vdW-DF2 missed our pass mark (0.2 eV and 25%, with differences under 50% off and 85% right in sign). RPBE met it. Trends between faces are barely tested. No measured case had a halogen, a precursor or a large ligand, or was on Mo or a silicide.", "In all 26 whole reactions that were checked against tabulated enthalpies (of metal halides, carbonyls and RuO₄), all four methods put the way from the gaseous precursor to the film too far uphill, by a mean 1.6 to 1.9 eV a molecule (47% to 57% of the mean size). Their spread doesn't show this error, and how it's shared among the steps is unknown.", "A random 162 steps were searched again on PET-MAD alone, about three times as hard and from another seed. In rev-vdW-DF2 its top was over 0.1 eV lower (about 14% of a typical barrier) in 24, and that much higher in 11. Only 10 of the lower ones were converged saddles that lead to the products, and those were at most 0.5 eV lower.", "As a test of the program alone, VASP made r²SCAN+rVV10 single points on the same structures for 1099 steps of smaller fragments without spin. Its barriers differed from our DFT code's by a mean 0.004 eV (0.6% of their mean size), and by at most 0.03."], "outcome": "The top is a saddle that was converged on DFT's forces, with a negative curvature along its mode. DFT relaxations from its two sides gave the structures before and after it. Those could stop at 0.05 eV/Å, so either may be a shelf and no true minimum.", "top_above_the_reactants_eV": {"rev-vdW-DF2": 2.47, "r²SCAN+rVV10": 2.4, "optB88-vdW": 2.42, "RPBE": 2.35, "range": "0.12 eV, 5% of their mean size (0.07 eV without RPBE)"}, "reaction_energy_eV": {"rev-vdW-DF2": 2.01, "r²SCAN+rVV10": 1.97, "optB88-vdW": 1.93, "RPBE": 1.72, "range": "0.29 eV, 15% of their mean size (0.08 eV without RPBE)", "signs": "agree"}, "rates": {"about": "By transition-state theory, at kT/h over the highest in free energy of the top and the two sides, with no tunnelling, diffusion or count of equivalent paths. Where two fragments meet, a constant is per site, and is to be multiplied by both coverages. The adsorbate's atoms vibrate harmonically on a rigid slab, with imaginary modes and those under 50 cm⁻¹ raised to that, which understates the entropy of what is loosely bound.", "°C": [200, 300, 400], "forward": {"rev-vdW-DF2_zero_point_change_to_the_top_eV": -0.07, "rev-vdW-DF2_prefactor_over_the_top_at_300_°C_per_s": "2.4e+13", "log10_rate_constant_per_s": {"rev-vdW-DF2": [-12.2, -7.7, -4.5], "r²SCAN+rVV10": [-11.5, -7.1, -4.0], "optB88-vdW": [-11.7, -7.3, -4.1], "RPBE": [-11.0, -6.7, -3.6], "range": [1.2, 1.0, 0.9], "range_without_RPBE": [0.7, 0.6, 0.5]}}, "backward": {"rev-vdW-DF2_zero_point_change_to_the_top_eV": -0.01, "rev-vdW-DF2_prefactor_over_the_top_at_300_°C_per_s": "2.4e+12", "log10_rate_constant_per_s": {"rev-vdW-DF2": [7.6, 8.4, 9.0], "r²SCAN+rVV10": [7.9, 8.7, 9.2], "optB88-vdW": [7.3, 8.2, 8.8], "RPBE": [5.8, 7.0, 7.8], "range": [2.1, 1.7, 1.4], "range_without_RPBE": [0.6, 0.5, 0.4]}}}, "in_rev-vdW-DF2": {"apart": {"Ti(N(CH3)2)Cp(NH)*": "Ti to 1 N and 4 Ti; N to 1 Ti (×2)", "Ti(N(CH3)2)(Cp)*": "Ti to 1 N and 4 Ti; N to 1 Ti", "NH*": "N to 1 Ti"}, "along_the_path": {"before": {"eV_against_the_top_on_the_structures_mesh": -2.49, "parting_Ti1–N21_Å": 1.85, "bonded": "Ti to 1 N and 4 Ti; N to 1 Ti (×2)"}, "top": {"eV_against_the_top_on_the_structures_mesh": 0.0, "parting_Ti1–N21_Å": 3.55, "bonded": "Ti to 1 N and 4 Ti; N to 1 Ti; N to 2 Ti"}, "after": {"eV_against_the_top_on_the_structures_mesh": -0.55, "parting_Ti1–N21_Å": 4.79, "bonded": "Ti to 1 N and 4 Ti; N to 1 Ti (×2)"}}, "at_the_top": {"bonds_to_the_slab_Å": {"Ti1–N(s)": [1.97], "Ti1–Ti(s)": [2.86, 2.93, 3.11, 3.15], "N6–Ti(s)": [2.25], "N21–Ti(s)": [1.86, 2.48]}, "own_bonds_Å": {"Ti1–N6": 2.06, "C2–N6": 1.46, "N6–C7": 1.47, "Ti1–C11": 2.38, "Ti1–C13": 2.38, "C11–C13": 1.42, "Ti1–C15": 2.36, "C13–C15": 1.42, "Ti1–C17": 2.34, "C15–C17": 1.43, "Ti1–C19": 2.35, "C11–C19": 1.42, "C17–C19": 1.43}, "bader_charge_e": -0.7, "bader_charges_e": {"Ti1": 1.42, "C2": 0.32, "N6": -1.17, "C7": 0.26, "C11": -0.13, "C13": -0.14, "C15": -0.15, "C17": -0.24, "C19": -0.17, "N21": -1.21}, "work_function_eV": {"clean": 3.18, "with_it": 3.3}, "d_band_centre_of_the_bonded_atoms_when_clean_eV": 0.79, "moment_of_the_cell_μB": 0.86, "largest_move_of_a_slab_atom_Å": 0.42, "wavenumbers_cm-1": "100i 55 74 81 94 112 125 131 177 192 232 262 276 295 300 315 324 382 429 473 512 573 593 596 597 756 765 792 817 825 869 883 907 987 990 1031 1037 1049 1059 1097 1107 1110 1208 1234 1339 1349 1372 1400 1408 1410 1412 1436 1451 1456 2775 2819 2880 2894 2934 3005 3025 3122 3132 3143 3147 3327", "structure_Å": "Ti1 0.00 0.00 2.02; C2 1.41 -2.57 2.80; H3 0.45 -2.99 2.47; H4 2.22 -3.28 2.50; H5 1.42 -2.53 3.90; N6 1.63 -1.24 2.23; C7 2.85 -0.68 2.83; H8 3.73 -1.30 2.56; H9 3.00 0.37 2.52; H10 2.77 -0.70 3.94; C11 -0.79 -0.21 4.25; H12 -0.47 -1.05 4.86; C13 -0.13 1.04 4.15; H14 0.79 1.32 4.66; C15 -0.84 1.84 3.22; H16 -0.59 2.86 2.93; C17 -1.95 1.08 2.74; H18 -2.78 1.47 2.15; C19 -1.91 -0.20 3.38; H20 -2.63 -1.00 3.24; N21 2.67 2.33 1.80; H22 2.35 3.10 2.40; Ti(s) 1.00 1.91 0.03; Ti(s) 1.64 -1.14 -0.02; Ti(s) -2.05 1.14 -0.08; Ti(s) -1.34 -1.85 -0.10; N(s) -0.18 0.03 0.05; Ti(s) 3.69 2.54 0.25"}}, "notes": ["Whatever has over nine atoms other than H is in a wider cell than the rest. Each energy is taken against its own cell's clean slab."], "run_times": ["a search for a fragment's poses with the learned potential PET-MAD (142 atoms): 747 s on 16 vCPUs (Intel Xeon).", "a search for a step's saddles with the learned potential PET-MAD (142 atoms): 3,561 s on 16 vCPUs (Intel Xeon).", "rev-vdW-DF2 search for a saddle and its ends in our DFT code, with the learned potential PET-MAD choosing the steps, 2 runs (142 atoms): 695 to 3,638 s each on 16 vCPUs (AMD EPYC).", "rev-vdW-DF2 relaxation of a slab in our DFT code (120 atoms): 53 s on 16 vCPUs (AMD EPYC).", "rev-vdW-DF2 single point on a slab in our DFT code, with a search for lower electronic states, 3 runs (120 to 142 atoms): 85 to 949 s each on 16 vCPUs (AMD EPYC, Intel Xeon).", "r²SCAN+rVV10 single point on a slab in our DFT code, with a search for lower electronic states, 2 runs (120 to 142 atoms): 297 to 1,094 s each on 16 vCPUs (Intel Xeon).", "optB88-vdW single point on a slab in our DFT code, with a search for lower electronic states, 2 runs (120 to 142 atoms): 63 to 682 s each on 16 vCPUs (AMD EPYC).", "RPBE single point on a slab in our DFT code, with a search for lower electronic states, 2 runs (120 to 142 atoms): 45 to 1,016 s each on 16 vCPUs (Intel Xeon).", "searches for saddles and their ends with a learned potential, and not DFT (142 atoms): 31 s on one shared H100.", "rev-vdW-DF2 force constants of an adsorbate by finite differences in our DFT code, 4 runs (142 atoms): 1,197 to 3,317 s each on 16 vCPUs (AMD EPYC, Intel Xeon)."]}